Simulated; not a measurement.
{"property": "capture of carriers at a defect's level", "host": "monoclinic HfO₂", "formula": "HfO2", "space_group": "P2_1/c", "defect": "Y on a site of Hf next to an interstitial H", "symbol": "Y_Hf–H_i", "level": "(-1/-2)", "method": "Every value is calculated by DFT, and not measured, in our plane-wave PAW DFT code. Each is under its method's name: the screened hybrid HSE06; DD-r²SCAN, which is r²SCAN with a share of 1/ε∞ = 0.22 of unscreened exact exchange; the middle-range hybrid HISS; or plain r²SCAN, whose gap is too narrow. The cell has 144 sites, on r²SCAN's lattice, with one mean-value k-point and smooth cutoffs centred on 510 eV (HSE06 and HISS) and 540 eV (DD-r²SCAN and r²SCAN). Each charge's start came from a search of many sites, shapes and spins in r²SCAN and HSE06, on an earlier build. HSE06 relaxed those starts. To find two states that a downhill path joins, one charge's structure is then given the other charge and relaxed. Each method relaxed both states at those spins, and followed each along the line through the minima, with closed shells kept unpolarised. Lower electronic states were searched for at both minima's structures, and not at the other points. The points take a looser SCF tolerance than the default, which moved a test's energy by under 0.2 meV. Where the carrier leaves its orbital on the defect, the difference of the two curves is extended as a straight line. Levels have Kumagai and Oba's correction (Phys. Rev. B 89, 195205), and count from that method's own band edges. The ions beyond the cell are added, as a second vibration that a point charge displaces, to the relaxation energies, Huang–Rhys factors, light, barriers and cross-sections. Cross-sections follow Alkauskas, Yan and Van de Walle (Phys. Rev. B 90, 075202), on each method's anharmonic curves. All take HSE06's electron–phonon coupling with the bands within 26 meV of the edge, uncorrected for the cell's charge, and a point charge's Sommerfeld factor at HSE06's harmonic mean mass. That analysis is by our own code. There is no spin–orbit coupling, dispersion term, vibrational entropy or narrowing of the gap by vibrations.", "lab_check": {"result": "This kind missed most of the marks that were set before it was compared with measurements. Only its levels passed. The figures are HSE06's, mostly for Si, Ge and GaN, and no gate oxide or silicon nitride was checked.", "levels": "Passed in HSE06 and DD-r²SCAN, and missed in the other two. 55 of 57 were found, and missed by 0.13 eV on average (10% of the gap), and by up to 0.67. DD-r²SCAN's missed by 0.13, HISS's by 0.18 and r²SCAN's by 0.28. Differences within a host missed by 0.14 eV, which is 90% of their mean size, though those over 0.2 eV had the right sign in 93% of pairs. The only three in oxides (Ga₂O₃ and ZnO) were all about 0.4 eV too shallow (34 to 71% of their depth). HSE06's gaps of GaN and AlN are 8% too narrow, and the other hybrids' 5 to 16% too wide. Oxides' gaps may be further off.", "relaxation_energies": "Missed. 20 were too large by 0.17 eV on average (53% of the measured mean), as an offset and not a factor, and the other hybrids' were larger still. In GaN about 0.07 eV of that comes from how the measured ones are defined. Changes within a host were good to 28%, and those over 0.1 eV had the right sign in 96% of pairs. Ten phonon energies were 37% too low, largely as they leave out the ions beyond the cell.", "light": "Missed. All 16 energies were too low, by 0.45 eV on average (17%; DD-r²SCAN's missed by 12% and HISS's by 11%) and by up to 1.3 in ZnO, though changes over 0.2 eV within a host all had the right sign. Ten widths in GaN were within 11% on average, but their order was unreliable.", "cross_sections": "Missed badly. 30 of 44 got a value. The 16 that release under three times their relaxation energy were off by a median factor of 10, and by up to 10⁵. The other 14 were off by a median factor of about 6,000, and by up to 10¹⁰ or more, nearly all too low, as were all 7 at attractive centres.", "barriers": "Missed. The cross-sections' own had a value for only 11, which missed by 0.02 eV on average, or as much as their size. Of the 16 classical barriers on the curves, 8 were under 0.1 eV, and the rest were 0.12 to 2.3 eV. So a high barrier or a small cross-section here doesn't show that the real capture is slow."}, "known_error": "A random sample, of 69 levels of 25 defects, was repeated in HSE06 in a cell about twice as large, at one k-point. In gaps over 2 eV the levels moved by 0.3% of the gap on average, the relaxation energies by 1.5% of their mean and the barriers by 5% of theirs. In narrower gaps those were 1.3%, 7% and 27%, the last mostly in a few cases. Cross-sections typically moved under twofold, but at worst by over 10⁵ (in Ge). By the later, fuller set of those repeats, about one in nine distances between the minima, and one in seven Huang–Rhys factors, moved by 10% or more. Searching 26 crossings in all coordinates changed their barriers by about 20% of their mean, and lowered 5 by over 0.1 eV. In a small cell, VASP's HSE06 repeated 172 sums of the two relaxation energies to 0.3% of their mean in the wider gaps, and to 0.5% in the narrower. In one more it ended in another electronic state, and was 55% higher. A barrier that rests on an extended curve is rough. Searching 61 defects again, with three times the random moves, found a lower state at 7 of their 183 stable charges (4%).", "definitions": "Q is the mass-weighted distance along the straight line from the higher charge's minimum (x = 0) to the lower's (x = 1). A charge's relaxation energy is its energy at the other's structure above its own minimum. Its phonon energy is from the cell's curvature along Q about that minimum, and its Huang–Rhys factor counts the phonons in its relaxation. A barrier on the curves is the least classical energy at which the two states meet, with the carrier at its band's edge. Tunnelling or a crossing off the line can make a real activation energy far lower, and a repulsive centre's field adds to it. Marcus's is (released − λ)²/4λ, for the mean relaxation energy λ, where the two are within twofold. A capture is inverted if it releases more than the final charge's relaxation energy. Light's energies are vertical ones, between the level and that band's edge. They're given where they lie in the gap and both charges keep the carrier on the defect, and don't show that it glows. A width is at half height, for a Gaussian. It takes one vibration along the line for all those in the cell, and so is narrower than they would give wherever soft and stiff ones both take part. A cross-section is for direct capture by many phonons alone, into one final structure, and is the coefficient over √(3kT/m), with the density-of-states mass. It leaves out capture through excited or hydrogen-like states, other vibrations, Auger capture and light, so a real one can be far larger. The carrier is taken to be in its band, though many oxides trap holes by themselves. A host's atom between the sites, with an empty site beside it, has sometimes just swung aside by about 1 Å, with its bonds whole. A small v is a vacancy.", "notes_with_values_in_HSE06_unless_they_name_another_method": ["In this host HSE06 traps a hole with no defect, about 0.11 eV from its band's edge. So a defect binds one only by as much as its level is deeper than that.", "Some of these results are doubtful; see the notes after them."], "band_gap_eV": {"HSE06": 5.72, "DD-r²SCAN": 6.58, "HISS": 6.58, "r²SCAN": 4.59}, "level_above_valence_band_eV": {"HSE06": 2.81, "DD-r²SCAN": 3.32, "HISS": 3.42, "r²SCAN": 2.11}, "distance_between_the_minima_u½Å": {"HSE06": 3.99, "DD-r²SCAN": 4.01, "HISS": 4.0, "r²SCAN": 4.05}, "longest_move_of_an_atom_Å": {"HSE06": 0.48, "DD-r²SCAN": 0.48, "HISS": 0.55, "r²SCAN": 0.46}, "part_of_each_relaxation_energy_from_ions_beyond_the_cell_eV": 0.28, "states": [{"charge": -1, "net_spin_μB": 1, "structure_in_HSE06": "One Y lies on a 7-fold site of Hf, with 7 O at 2.18 to 2.33 Å and 1 H at 2.61 Å. One H lies between the sites, with 1 O at 1.82 Å and 1 Hf at 2.15 Å. Those two atoms are 2.61 Å apart.", "relaxation_energy_eV": {"HSE06": 1.66, "DD-r²SCAN": 1.77, "HISS": 1.89, "r²SCAN": 1.49}, "phonon_energy_meV": {"HSE06": 28, "DD-r²SCAN": 29, "HISS": 30, "r²SCAN": 27}, "Huang_Rhys_factor": {"HSE06": 53.0, "DD-r²SCAN": 55.0, "HISS": 56.0, "r²SCAN": 49.0}}, {"charge": -2, "net_spin_μB": 0, "structure_in_HSE06": "One Y lies on a 7-fold site of Hf, with 7 O at 2.17 to 2.37 Å. One H lies between the sites, with 2 Hf at 1.99 to 2.03 Å and 4 O at 2.22 to 2.23 Å. Those two atoms are 2.90 Å apart.", "relaxation_energy_eV": {"HSE06": 2.06, "DD-r²SCAN": 2.11, "HISS": 2.17, "r²SCAN": 1.96}, "phonon_energy_meV": {"HSE06": 36, "DD-r²SCAN": 36, "HISS": 38, "r²SCAN": 34}, "Huang_Rhys_factor": {"HSE06": 53.0, "DD-r²SCAN": 54.0, "HISS": 53.0, "r²SCAN": 52.0}}], "electron_capture": {"reaction": "Y_Hf–H_i(-1) + e⁻ → Y_Hf–H_i(-2)", "centre": "repulsive", "energy_released_eV": {"HSE06": 2.91, "DD-r²SCAN": 3.26, "HISS": 3.15, "r²SCAN": 2.48}, "barrier_on_the_curves_eV": {"r²SCAN": 0.05}, "Marcus's_barrier_eV": {"HSE06": 0.15, "DD-r²SCAN": 0.22, "HISS": 0.16, "r²SCAN": 0.08}, "emitted_light_eV": {"HSE06": 0.84, "DD-r²SCAN": 1.15, "HISS": 0.98, "r²SCAN": 0.52}, "its_width_at_0_K_eV": {"HSE06": 0.59, "DD-r²SCAN": 0.6, "HISS": 0.6}, "absorbed_light_that_frees_the_carrier_eV": {"HSE06": 4.57, "DD-r²SCAN": 5.03, "HISS": 5.04, "r²SCAN": 3.97}, "doubts_on_the_cross_section": "With the coupling at Y_Hf–H_i(-1) instead, HSE06 gives 1.2e-20 cm².", "direct_multiphonon_cross_section_at_300_K_cm²": {"HSE06": 3.5e-18, "DD-r²SCAN": 2.1e-19, "HISS": 1.1e-18, "r²SCAN": 2.7e-17}, "its_range_among_the_hybrids_in_decades": 1.2, "in_HSE06": {"coupling_eV_per_u½Å": 0.017, "coupling_taken_at": "Y_Hf–H_i(-2)", "Sommerfeld_factor_at_300_K": 0.009, "coefficient_at_300_K_cm³_per_s": 3.3e-11, "cross_section_cm²": {"150 K": 3.2e-19, "450 K": 1.3e-17}, "its_activation_energy_near_300_K_eV": 0.09}}, "hole_capture": {"reaction": "Y_Hf–H_i(-2) + h⁺ → Y_Hf–H_i(-1)", "centre": "attractive", "energy_released_eV": {"HSE06": 2.81, "DD-r²SCAN": 3.32, "HISS": 3.42, "r²SCAN": 2.11}, "barrier_rests_on_an_extended_curve_in": "HSE06 and r²SCAN", "Marcus's_barrier_eV": {"HSE06": 0.12, "DD-r²SCAN": 0.24, "HISS": 0.24, "r²SCAN": 0.02}, "emitted_light_eV": {"HSE06": 1.15, "DD-r²SCAN": 1.55, "HISS": 1.53, "r²SCAN": 0.62}, "its_width_at_0_K_eV": {"HSE06": 0.53, "DD-r²SCAN": 0.55, "HISS": 0.57, "r²SCAN": 0.49}, "absorbed_light_that_frees_the_carrier_eV": {"HSE06": 4.88, "DD-r²SCAN": 5.43, "HISS": 5.59, "r²SCAN": 4.07}, "doubts_on_the_cross_section": "With the coupling at Y_Hf–H_i(-2) instead, HSE06 gives 5.3e-19 cm². An attractive centre often captures much faster through its hydrogen-like states. A value over 1.4e-14 cm² passes what s-wave scattering allows at 300 K, so it only shows that the capture is very fast.", "direct_multiphonon_cross_section_at_300_K_cm²": {"HSE06": 3.2e-16, "DD-r²SCAN": 1.6e-18, "HISS": 4e-18, "r²SCAN": 8.9e-14}, "its_range_among_the_hybrids_in_decades": 2.3, "in_HSE06": {"coupling_eV_per_u½Å": 0.027, "coupling_taken_at": "Y_Hf–H_i(-1)", "Sommerfeld_factor_at_300_K": 30.0, "coefficient_at_300_K_cm³_per_s": 2.1e-09, "cross_section_cm²": {"150 K": 1.9e-16, "450 K": 7.7e-16}, "its_activation_energy_near_300_K_eV": 0.04}}, "agreement_between_methods": {"the_level_lies": {"in the gap's lower half": "HSE06 and r²SCAN", "in the gap's upper half": "DD-r²SCAN and HISS"}, "the_lower_barrier_on_the_curves_is": {"the electron's": "HSE06, DD-r²SCAN, HISS and r²SCAN"}, "the_electron's_capture_is": {"inverted": "HSE06, DD-r²SCAN, HISS and r²SCAN"}, "the_hole's_capture_is": {"inverted": "HSE06, DD-r²SCAN, HISS and r²SCAN"}, "range_of_λ_among_the_hybrids_as_percent_of_its_mean": 9}, "atoms_in_HSE06": {"orbital_that_takes_the_carrier": "By Löwdin's projections at x = 0.5 and one k-point, which can make like atoms differ, it has 40% on H1 (mostly s), 14% on O1 (mostly p), 13% on Hf1 (mostly d) and 7% on O3 (mostly p), and 2% on the half of the atoms that is furthest from the defect.", "bonds_and_near_distances_that_change_most_Å_from_-1_to_-2": ["Hf2–H1 2.552 → 2.031", "Y1–H1 2.610 → 2.897", "Hf1–H1 2.148 → 1.986", "O14–Hf2 2.120 → 2.243", "O13–Hf2 2.225 → 2.345", "Hf3–O11 2.225 → 2.108"], "columns": "atom | place at x = 0, in Å from the defect's middle | move to x = 1, in Å | moments at x = 0 and 1, in μB | Bader charges likewise", "nearest_atoms": ["Y1 | 1.18 0.11 -0.56 | -0.06 -0.03 0.00 | 0.02 0.00 | 2.25 2.25", "H1 | -1.18 -0.11 0.56 | -0.38 -0.28 -0.08 | 0.39 0.00 | -0.05 -0.55", "O1 | -0.64 -1.04 -0.91 | 0.22 -0.29 -0.27 | 0.15 0.00 | -1.33 -1.36", "Hf1 | -2.16 -0.30 2.46 | 0.01 -0.02 -0.09 | 0.14 0.00 | 2.72 2.69", "O2 | -0.04 1.75 0.18 | 0.00 0.01 0.00 | 0.04 0.00 | -1.36 -1.37", "O3 | -1.05 -1.91 1.83 | -0.03 -0.10 0.11 | 0.07 0.00 | -1.35 -1.35", "O4 | -2.89 1.21 1.08 | -0.03 0.04 0.01 | 0.05 0.00 | -1.40 -1.40", "O5 | 1.85 -1.43 0.93 | -0.01 -0.01 0.01 | 0.00 0.00 | -1.42 -1.42", "O6 | 0.37 0.80 -2.55 | -0.03 0.03 0.02 | 0.00 0.00 | -1.37 -1.37", "O7 | 2.80 1.30 -1.61 | -0.03 -0.02 0.01 | 0.00 0.00 | -1.42 -1.42", "O8 | 2.31 -1.49 -1.80 | 0.03 0.00 -0.01 | 0.00 0.00 | -1.41 -1.40", "O9 | 2.33 1.22 1.14 | -0.01 -0.01 0.00 | 0.00 0.00 | -1.42 -1.42", "O10 | -0.45 0.78 2.77 | 0.02 -0.04 -0.04 | 0.02 0.00 | -1.36 -1.37", "O11 | -3.34 -1.35 0.85 | -0.16 -0.05 0.04 | 0.02 0.00 | -1.41 -1.41", "Hf2 | -1.78 -2.50 -0.11 | 0.06 0.15 0.06 | 0.02 0.00 | 2.77 2.70", "O12 | -0.14 -1.81 -3.47 | 0.06 0.07 -0.15 | 0.01 0.00 | -1.36 -1.35", "O13 | -2.85 -4.04 1.08 | -0.01 0.00 0.01 | 0.00 0.00 | -1.41 -1.41", "Hf3 | -4.40 -2.89 2.06 | -0.01 0.00 0.01 | 0.00 0.00 | 2.77 2.76", "O14 | -2.41 -3.94 -1.53 | -0.01 0.05 0.01 | 0.00 0.00 | -1.41 -1.41"]}, "curves_in_HSE06": {"columns": "x | Q in u½Å | the cell's energy in eV above its own minimum, of Y_Hf–H_i(-1) | of Y_Hf–H_i(-2). Brackets mark a point that the curve leaves out, as one charge's electrons are changing their state there or before it, and a dash one that wasn't obtained.", "points": ["-1.20 | -4.79 | 2.596 | –", "-0.90 | -3.59 | 1.413 | (4.916)", "-0.61 | -2.44 | 0.620 | 3.780", "-0.32 | -1.26 | 0.156 | 2.755", "0.00 | 0.00 | 0.000 | 1.781", "0.25 | 1.00 | 0.089 | 1.094", "0.50 | 2.00 | 0.349 | 0.528", "0.75 | 2.99 | 0.774 | 0.143", "1.00 | 3.99 | 1.374 | 0.000", "1.25 | 5.00 | 2.163 | 0.167", "1.47 | 5.88 | (2.998) | 0.619", "1.70 | 6.78 | (3.897) | 1.415", "1.93 | 7.70 | – | 2.611"]}, "host_crystal": {"primitive_cell_Å": ["5.1136 0.0000 -0.0068", "0.0000 5.1816 0.0000", "-0.8647 0.0000 5.2237"], "supercell_matrix": [[-1, 2, -1], [1, 2, 1], [2, -1, -1]], "nearest_image_Å": 12.4, "means_over_directions_in_r²SCAN": {"optical_permittivity": 4.55, "static_permittivity": 17.6, "mean_longitudinal_optical_phonon_meV": 83}, "masses_of_one_band_and_valley_in_HSE06": {"electron": {"density_of_states": 1.6, "harmonic_mean": 1.3}, "hole": {"density_of_states": 3.1, "harmonic_mean": 2.7}}}, "notes_on_the_results": {"notes_with_values_in_HSE06_unless_they_name_another_method": ["This Y_Hf–H_i(-1) lies 0.21 eV above the lowest that was found at that charge, and so is metastable. The level between the two charges' lowest states is at 3.03 eV from the valence band's edge.", "Y_Hf–H_i(-1) is never the lowest charge (a negative U), by at least 1.28 eV: 0 and -2 are equal at 4.31 eV from the valence band's edge.", "In the search for starts this pair at -2 lay above its separated parts at every Fermi level, so there it isn't bound, and would last only while they can't move."]}, "run_times": ["HSE06 relaxation and search for lower electronic states in our DFT code, 4 runs (145 atoms): 29 to 43 s each on one H100.", "HSE06 in our DFT code: both charges' relaxations, the points of both curves, and the searches for lower electronic states (145 atoms): 221 s on one H100.", "HSE06 relaxation of the perfect supercell, and band edges in the primitive cell, in our DFT code (144 atoms): 19 s on one H200.", "HSE06 electron–phonon couplings with the band edges in our DFT code (145 atoms): 164 s on one H100.", "DD-r²SCAN in our DFT code: both charges' relaxations, the points of both curves, and the searches for lower electronic states (145 atoms): 295 s on one H100.", "DD-r²SCAN relaxation of the perfect supercell, and band edges in the primitive cell, in our DFT code (144 atoms): 17 s on one H200.", "HISS in our DFT code: both charges' relaxations, the points of both curves, and the searches for lower electronic states (145 atoms): 413 s on one H100.", "HISS relaxation of the perfect supercell, and band edges in the primitive cell, in our DFT code (144 atoms): 49 s on one H200.", "r²SCAN in our DFT code: both charges' relaxations, the points of both curves, and the searches for lower electronic states (145 atoms): 1,136 s on 32 vCPUs (AMD EPYC 9755).", "r²SCAN relaxation of the perfect supercell, and band edges in the primitive cell, in our DFT code (144 atoms): 20 s on 32 vCPUs (AMD EPYC)."]}